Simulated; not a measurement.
{"formula": "Li2CdGeS4", "space_group": "Pmn2_1", "property": "the band gap in LAK, TASK, mTASK or HLE17, semilocal stand-ins for a hybrid", "method": {"name": "a meta-GGA made for gaps, starting from the crystal as relaxed in r²SCAN", "program": "VASP 6.6.1", "settings": {"functional": "mTASK"}, "run_in": "mTASK", "in_general": "Each meta-GGA is self-consistent on the ground state's structure and magnetic order, without spin–orbit coupling. In our tests against measured gaps, mean errors for s–p semiconductors and wide-gap insulators were: TASK +0.1 and −0.5 eV, mTASK +0.4 and +0.5, LAK −0.2 and −2.4, HLE17 −0.3 and −1.7, and r²SCAN −0.6 and −2.5. All were low for oxides with empty d shells, and TASK averaged −0.7 in oxides and fluorides. VASP gives the levels, and our own scripts find the band edges. Any check in GPAW calls Libxc through a wrapper of our own for LAK and HLE17, and makes some of its PAW files afresh."}, "values": {"band_gap_in_mTASK_in_eV": 4.15, "excess_of_the_least_direct_gap_over_the_band_gap_in_mTASK_in_eV": 0}, "structure": {"cell": {"a": 7.775, "b": 6.856, "c": 6.403}, "sites": [["Li", "4b", 0.2462, 0.1703, 0], ["Cd", "2a", 0, 0.3513, 0.4987], ["Ge", "2a", 0, 0.6738, 1.001], ["S", "2a", 0, 0.365, 0.8981], ["S", "2a", 0, 0.6926, 0.3473], ["S", "4b", 0.2289, 0.8319, 0.8797]], "relaxed_in": "r²SCAN", "starting_structure": "a measured one from the Crystallography Open Database"}, "notes_on_the_results": {"notes": ["Band gap in mTASK, by VASP, on the structure that r²SCAN gave: 4.15 eV, direct, at Γ.", "Band gap in r²SCAN itself, by our DFT code in the ground state: 2.83 eV, direct, at Γ."]}, "run_times": {"this_calculation": ["VASP, mTASK ground state and band-edge search (16 atoms, 36 k-points): 7.6 min on 16 vCPUs (Intel Xeon)."]}}